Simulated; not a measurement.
{"formula": "InAl7N8", "space_group": "Cm", "property": "a dopant's or impurity's charge states, levels and formation energy", "of": {"defect": "interstitial Cr"}, "series": ["Guests between the atoms in InAl7N8 (Cm)", "Cr between the atoms in different crystals"], "results": {"r²SCAN": {"method": {"name": "r²SCAN supercell at one k-point, searched from several starting structures in PBEsol, with more supplied afterwards, corrected for its size, and set against HSE06's band edges, with the energies of the states that are stable or nearly so from a larger supercell of 128 atoms", "program": "VASP 6.6.1 for the supercells and the alignment of the band edges, and our DFT code for the host's permittivities, gap in HSE06 and competing phases, with our own scripts for the search, the relaxations and the size correction", "known_error": "As it's run here, against 10 measured levels of interstitials (all in Si or Ge), this method was 0.08 eV off on average, or 7% of the gap (18% at worst), where guessing mid-gap is 27% off. Any that it didn't find in the gap (2) count as at its edge. That passed our mark. The tests of the method as it's run here weren't blind: the calculation, and our rules for which values count, were refined after results on those cases had been seen, though nothing was fitted to them. Formation energies were checked only for 8 interstitial 3d metals in Si, and were 0.43 eV (16%) from measured ones on average, and mostly too low.", "formation_energies": "They are VASP's, all lowered by 0.04 eV, which is our DFT code's difference from it on single points at a charge of +2, each with its own elements. That is because VASP's PAW files here are lighter."}, "values": {"host_band_gap_in_HSE06_eV": 4.53, "stable_charges": [3, 2, 1, 0], "further_charges_may_be_stable": true, "transition_levels": [{"charges": "+3/+2", "above_valence_band_eV": 2.18, "below_conduction_band_eV": 2.35}, {"charges": "+2/+1", "above_valence_band_eV": 2.9, "below_conduction_band_eV": 1.63}, {"charges": "+1/0", "above_valence_band_eV": 4.22, "below_conduction_band_eV": 0.31}], "formation_energy_with_fermi_level_at_valence_band_top_eV": {"+4": -0.1, "+3": -0.56, "+2": 1.61, "+1": 4.51, "0": 8.73}, "formation_energy_with_fermi_level_in_mid_gap_eV": 6.15, "growth_for_these_energies": {"chemical_potentials_from_elements_at_0_K_eV": {"Cr": -1.55}, "in_equilibrium_with": ["the phases into which the crystal would decompose, in its place", "elemental In", "solid InN from the Materials Project", "solid CrN from the Materials Project"]}, "unpaired_electrons": {"+3": 3, "+2": null, "+1": 5, "0": 4}, "capture_of_a_carrier": {"charge_before": 3, "captures": "electron", "zero_phonon_line_eV": 2.35, "relaxation_energy_eV": 0.62, "mean_phonon_energy_meV": 81, "huang_rhys_factor": 7.7, "classical_barrier_to_nonradiative_capture_eV": 1.21, "emission_peak_if_radiative_eV": 1.73, "emission_width_at_300_K_eV": 0.55}}, "bader_charges": {"method": "Bader's partition of r²SCAN's density in our DFT code, on VASP's structures and spins, in units of e. They are usually much smaller than formal charges.", "by_the_cell's_charge": {"+3": {"guest": 1.45, "nearest_neighbours": [{"element": "Al", "count": 2, "mean_charge": 2.5, "in_the_perfect_crystal": 2.5}, {"element": "N", "count": 6, "mean_charge": -2.23, "in_the_perfect_crystal": -2.38}]}, "+2": {"guest": 1.01, "nearest_neighbours": [{"element": "Al", "count": 3, "mean_charge": 2.49, "in_the_perfect_crystal": 2.5}, {"element": "N", "count": 6, "mean_charge": -2.28, "in_the_perfect_crystal": -2.38}]}, "+1": {"guest": 0.66, "nearest_neighbours": [{"element": "Al", "count": 1, "mean_charge": 2.46, "in_the_perfect_crystal": 2.5}, {"element": "N", "count": 3, "mean_charge": -2.26, "in_the_perfect_crystal": -2.34}]}, "0": {"guest": 0.17, "nearest_neighbours": [{"element": "Al", "count": 1, "mean_charge": 2.37, "in_the_perfect_crystal": 2.5}, {"element": "N", "count": 3, "mean_charge": -2.27, "in_the_perfect_crystal": -2.34}]}}}, "second_code": {"method": "Our DFT code repeated the stable states in r²SCAN as single points on VASP's structures and spins, with its own PAW files and its own energies of the elements. It then searched each for a lower electronic state, with the spin free and the atoms held. The structures, the band edges, any change in a larger supercell and any hydrogen-like estimate are taken from the first calculation, so those aren't checked.", "levels_above_valence_band": {"(+3/+2)": {"VASP_eV": 2.18, "dft_eV": 2.21, "difference_as_percent_of_the_gap": 0.7}, "(+2/+1)": {"VASP_eV": 2.9, "dft_eV": 2.93, "difference_as_percent_of_the_gap": 0.7}, "(+1/0)": {"VASP_eV": 4.22, "dft_eV": 4.21, "difference_as_percent_of_the_gap": -0.2}}, "formation_energy_from_the_elements_in_mid_gap": {"VASP_eV": 4.64, "dft_eV": 4.59, "difference_as_percent": -0.9}, "search_by_charge": {"+3": "It found no state more than 0.05 eV lower.", "+2": "It found no state more than 0.05 eV lower.", "+1": "It found no state more than 0.05 eV lower.", "0": "It found no state more than 0.05 eV lower."}}}, "HSE06": {"method": {"name": "HSE06 supercell at one k-point, with the atoms relaxed from where r²SCAN left them after a search in PBEsol, and from the structures that were supplied afterwards, and corrected for its size, with r²SCAN's changes of energy in a larger supercell of 128 atoms", "program": "Our DFT code, after the semilocal runs in VASP 6.6.1, with our own scripts for the search, the relaxations and the size correction", "known_error": "As it's run here, against 9 measured levels of interstitials (all in Si or Ge), this method was 0.13 eV off on average, or 12% of the gap (28% at worst), where guessing mid-gap is 26% off. Any that it didn't find in the gap (2) count as at its edge. That missed our pass mark, since it lacked over a fifth of the levels. It gave no value for 1 more. The tests of the method as it's run here weren't blind: the calculation, and our rules for which values count, were refined after results on those cases had been seen, though nothing was fitted to them."}, "values": {"host_band_gap_eV": 4.54, "stable_charges": [3, 2, 1, 0], "further_charges_may_be_stable": true, "transition_levels": [{"charges": "+3/+2", "above_valence_band_eV": 1.85, "below_conduction_band_eV": 2.69}, {"charges": "+2/+1", "above_valence_band_eV": 2.89, "below_conduction_band_eV": 1.65}, {"charges": "+1/0", "above_valence_band_eV": 4.28, "below_conduction_band_eV": 0.26}], "capture_of_a_carrier": {"charge_before": 3, "captures": "electron", "zero_phonon_line_eV": 2.69, "relaxation_energy_eV": 1.04, "mean_phonon_energy_meV": 71, "huang_rhys_factor": 14.5, "classical_barrier_to_nonradiative_capture_eV": 0.66, "emission_peak_if_radiative_eV": 1.65, "emission_width_at_300_K_eV": 0.68}}}, "DD-RSH-CAM": {"method": {"name": "DD-RSH-CAM supercell at one k-point, with the atoms relaxed from where r²SCAN left them after a search in PBEsol, and also from where the other hybrid did, and from the structures that were supplied afterwards, and corrected for its size, with r²SCAN's changes of energy in a larger supercell of 128 atoms", "program": "Our DFT code, after the semilocal runs in VASP 6.6.1, with our own scripts for the search, the relaxations and the size correction", "known_error": "As it's run here, against 9 measured levels of interstitials (all in Si or Ge), this method was 0.23 eV off on average, or 20% of the gap (54% at worst), and mostly too high, where guessing mid-gap is 26% off. Any that it didn't find in the gap (2) count as at its edge. That missed our pass mark, since it lacked over a fifth of the levels. It gave no value for 1 more. The tests of the method as it's run here weren't blind: the calculation, and our rules for which values count, were refined after results on those cases had been seen, though nothing was fitted to them."}, "values": {"host_band_gap_eV": 5.22, "stable_charges": [3, 2, 1, 0], "further_charges_may_be_stable": true, "transition_levels": [{"charges": "+3/+2", "above_valence_band_eV": 2.12, "below_conduction_band_eV": 3.1}, {"charges": "+2/+1", "above_valence_band_eV": 3.56, "below_conduction_band_eV": 1.66}, {"charges": "+1/0", "above_valence_band_eV": 5.02, "below_conduction_band_eV": 0.19}], "capture_of_a_carrier": {"charge_before": 3, "captures": "electron", "zero_phonon_line_eV": 3.1, "relaxation_energy_eV": 1.11, "mean_phonon_energy_meV": 75, "huang_rhys_factor": 14.7, "classical_barrier_to_nonradiative_capture_eV": 0.9, "emission_peak_if_radiative_eV": 1.99, "emission_width_at_300_K_eV": 0.72}}}}, "agreement": "The functionals r²SCAN, HSE06 and DD-RSH-CAM agree that this defect can turn positive (a donor level), and that it is stable at a charge of +3, +2, +1 and 0. A level counts here however deep it is, and needn't dope the crystal. Further charges may be stable in each. Of the levels that can be compared, (+3/+2) differs most: r²SCAN, HSE06 and DD-RSH-CAM put it 48%, 41% and 41% of the way up their gaps, and differ by 7% of the gap. These results aren't independent: they share the structures that were supplied, the hybrids otherwise start from r²SCAN's structures and spins, or from each other's, and try no other charge, and r²SCAN takes HSE06's band edges. At a charge of +2 their spins differ, with a net moment of 2 μB in r²SCAN, 4 μB in HSE06 and 4 μB in DD-RSH-CAM.", "formation_energy_from_the_elements_in_mid_gap": {"about": "The guest comes from its element at 0 K, and any atom that it replaces returns to its own, so no compound limits their chemical potentials. The Fermi level is in the middle of HSE06's gap, and each method has its own lowest charge there. The elements have r²SCAN's structures and magnetic orders in each method, but for weak moments and moves worth under 0.05 eV, and any change that r²SCAN found in a larger supercell is added in each. Unless it's noted otherwise, the r²SCAN and rev-vdW-DF2 values are VASP's, shifted by our DFT code's difference from it on single points in r²SCAN. The HSE06 value comes from the same code and supercells as its levels, with no dispersion forces. The rev-vdW-DF2 value comes from single points in VASP on r²SCAN's structures and spins, at each charge within 0.5 eV of the lowest in r²SCAN. HSE06's and rev-vdW-DF2's formation energies haven't been checked against measurements. HSE06's value rests on elemental Cr, and a hybrid is poorly suited to a magnetic metal.", "r²SCAN": {"program": "VASP, shifted towards our DFT code", "charge": 2, "energy_eV": 4.59}, "HSE06": {"program": "our DFT code", "charge": 2, "energy_eV": 4.22, "by_charge_with_fermi_level_at_valence_band_top_eV": {"+3": -2.17, "+2": -0.32, "+1": 2.57, "0": 6.85}}, "rev-vdW-DF2": {"program": "VASP, shifted towards our DFT code", "charge": 2, "energy_eV": 4.95}, "agreement": {"on_the_sign": "they agree", "spread_eV": 0.73, "spread_as_percent_of_the_mean_size": 16}}, "explaining_quantities": {"about": "These are for the first supercell, and the charges that came out stable, except those whose energy is only an estimate. Each functional relaxes from the last one's structure, and stops once it's predicted to gain under 8 meV more (16 in r²SCAN, after its first step), so distances may be a few hundredths of an Å off its own minimum, or still the last one's. One k-point can split bonds that should be equal, by as much as 6% for a soft centre in a narrow gap, and so a splitting of that size doesn't show a real distortion. A guest's move off its site may be false too. Orbitals are Kohn–Sham ones at the supercell's one k-point, which misses the band edges, and count from that functional's own valence-band top with no correction for the cell's charge, so they aren't transition levels. The nearest atoms needn't all be bonded.", "host_band_edges_on_r²SCAN's_structure_with_the_mean_potentials_aligned": {"r²SCAN": {"valence_band_top_eV": 0.0, "conduction_band_bottom_eV": 3.81}, "HSE06": {"valence_band_top_eV": -0.63, "conduction_band_bottom_eV": 3.9}}, "host_static_permittivity_in_r²SCAN_principal_values": [8.3, 8.3, 9.5], "r²SCAN": {"moments_and_shares": "within VASP's atomic spheres", "by_charge": {"+3": {"nearest_atoms_Å": {"N": [1.99, 2.11, 2.11, 2.11, 2.11, 2.27], "Al": [2.33, 2.33, 2.45]}, "largest_move_of_a_host_atom_Å": 0.85, "the_cell's_moment_μB": 3, "moment_on_the_guest_μB": 2.47, "highest_filled_orbital": {"eV": 0.06, "percent_on_the_guest": 61}, "lowest_empty_orbital": {"eV": 2.81, "percent_on_the_guest": 86}}, "+2": {"is_settled": false, "nearest_atoms_Å": {"N": [2.03, 2.16, 2.16, 2.19, 2.19, 2.28], "Al": [2.3, 2.3, 2.33]}, "largest_move_of_a_host_atom_Å": 0.79, "the_cell's_moment_μB": 2, "moment_on_the_guest_μB": 1.63, "highest_filled_orbital": {"eV": 2.33, "percent_on_the_guest": 85}, "lowest_empty_orbital": {"eV": 3.42, "percent_on_the_guest": 85}}, "+1": {"no_atom_moved_in_this_functional": true, "nearest_atoms_Å": {"N": [1.96, 2.26, 2.26], "Al": [2.29]}, "largest_move_of_a_host_atom_Å": 1.01, "the_cell's_moment_μB": 5, "moment_on_the_guest_μB": 3.55, "highest_filled_orbital": {"eV": 2.38, "percent_on_the_guest": 78}, "lowest_empty_orbital": {"eV": 4.31, "percent_on_the_guest": 43}}, "0": {"no_atom_moved_in_this_functional": true, "nearest_atoms_Å": {"N": [1.93, 2.27, 2.27], "Al": [2.2]}, "largest_move_of_a_host_atom_Å": 0.94, "the_cell's_moment_μB": 4, "moment_on_the_guest_μB": 3.12, "highest_filled_orbital": {"eV": 3.24, "percent_on_the_guest": 48}, "lowest_empty_orbital": {"eV": 4.51, "percent_on_the_guest": 23}}}}, "HSE06": {"moments_and_shares": "Hirshfeld's and Voronoi's, in our DFT code", "by_charge": {"+3": {"nearest_atoms_Å": {"N": [1.98, 2.1, 2.1, 2.11, 2.11, 2.27], "Al": [2.34, 2.34, 2.46]}, "largest_move_of_a_host_atom_Å": 0.87, "the_cell's_moment_μB": 3, "moment_on_the_guest_μB": 2.59, "highest_filled_orbital": {"eV": -0.24, "percent_on_the_guest": 9}, "lowest_empty_orbital": {"eV": 4.05, "percent_on_the_guest": 58}}, "+2": {"nearest_atoms_Å": {"N": [2.06, 2.16, 2.16, 2.18, 2.19], "Al": [2.4, 2.4, 2.42, 2.56, 2.56]}, "largest_move_of_a_host_atom_Å": 0.94, "the_cell's_moment_μB": 4, "moment_on_the_guest_μB": 3.29, "highest_filled_orbital": {"eV": 1.75, "percent_on_the_guest": 52}, "lowest_empty_orbital": {"eV": 4.65, "percent_on_the_guest": 66}}, "+1": {"nearest_atoms_Å": {"N": [1.97, 2.28, 2.28, 2.42, 2.42], "Al": [2.32]}, "largest_move_of_a_host_atom_Å": 1.01, "the_cell's_moment_μB": 5, "moment_on_the_guest_μB": 3.92, "highest_filled_orbital": {"eV": 2.19, "percent_on_the_guest": 64}, "lowest_empty_orbital": {"eV": 5.2, "percent_on_the_guest": 7}}, "0": {"nearest_atoms_Å": {"N": [1.93, 2.28, 2.28], "Al": [2.21]}, "largest_move_of_a_host_atom_Å": 0.94, "the_cell's_moment_μB": 4, "moment_on_the_guest_μB": 3.5, "highest_filled_orbital": {"eV": 3.56, "percent_on_the_guest": 30}, "lowest_empty_orbital": {"eV": 5.3, "percent_on_the_guest": 4}}}}, "DD-RSH-CAM": {"moments_and_shares": "Hirshfeld's and Voronoi's, in our DFT code", "by_charge": {"+3": {"nearest_atoms_Å": {"N": [1.99, 2.1, 2.1, 2.1, 2.1, 2.27], "Al": [2.34, 2.34, 2.48]}, "largest_move_of_a_host_atom_Å": 0.89, "the_cell's_moment_μB": 3, "moment_on_the_guest_μB": 2.69, "highest_filled_orbital": {"eV": -0.3, "percent_on_the_guest": 0}, "lowest_empty_orbital": {"eV": 5.38, "percent_on_the_guest": 56}}, "+2": {"nearest_atoms_Å": {"N": [2.09, 2.16, 2.16, 2.19, 2.19, 2.6], "Al": [2.39, 2.39, 2.44, 2.58, 2.58]}, "largest_move_of_a_host_atom_Å": 0.97, "the_cell's_moment_μB": 4, "moment_on_the_guest_μB": 3.41, "highest_filled_orbital": {"eV": 1.21, "percent_on_the_guest": 41}, "lowest_empty_orbital": {"eV": 5.97, "percent_on_the_guest": 5}}, "+1": {"nearest_atoms_Å": {"N": [1.99, 2.28, 2.28, 2.42, 2.42], "Al": [2.31]}, "largest_move_of_a_host_atom_Å": 1.01, "the_cell's_moment_μB": 5, "moment_on_the_guest_μB": 4.04, "highest_filled_orbital": {"eV": 1.92, "percent_on_the_guest": 57}, "lowest_empty_orbital": {"eV": 6.01, "percent_on_the_guest": 3}}, "0": {"nearest_atoms_Å": {"N": [1.96, 2.29, 2.29], "Al": [2.23]}, "largest_move_of_a_host_atom_Å": 0.94, "the_cell's_moment_μB": 4, "moment_on_the_guest_μB": 3.78, "highest_filled_orbital": {"eV": 3.91, "percent_on_the_guest": 20}, "lowest_empty_orbital": {"eV": 6.05, "percent_on_the_guest": 4}}}}}, "structure": {"host": {"relaxed_in": "r²SCAN", "relaxed_by": "our DFT code", "cell": {"a": 10.17, "b": 6.315, "c": 7.464, "beta": 132.77}, "sites": [["In", "2a", 0, 0, 0], ["Al", "2a", 0.0872, 0, 0.6678], ["Al", "2a", 0.5008, 0, 0.0076], ["Al", "2a", 0.5767, 0, 0.6676], ["Al", "4b", 0.2497, 0.2528, 0.5039], ["Al", "4b", 0.3373, 0.2498, 0.1753], ["N", "2a", 0.2086, 0, 0.0022], ["N", "2a", 0.277, 0, 0.6695], ["N", "2a", 0.6919, 0, 0.0059], ["N", "2a", 0.7506, 0, 0.6437], ["N", "4b", 0.0273, 0.2674, 0.1858], ["N", "4b", 0.439, 0.2528, 0.5054]], "starting_structure": "an ordered model of a disordered alloy, made by putting other elements into a structure from the Materials Project or the Crystallography Open Database and relaxing it with the learned potential PET-OMat"}, "defect_in_r²SCAN": {"supercell_vectors_Å": [[-5.07, 6.315, 5.478], [5.07, 6.315, -5.478], [-5.1, 6.315, -5.481]], "the_16_nearest_atoms_from_the_guest_by_charge_Å": {"+3": [["N", 1.28, 0.0, -1.52], ["N", -1.42, -1.43, -0.61], ["N", -1.42, 1.43, -0.61], ["N", 1.05, -1.5, 1.05], ["N", 1.05, 1.5, 1.05], ["N", -1.42, 0.0, 1.78], ["Al", -0.93, -1.75, 1.22], ["Al", -0.93, 1.75, 1.22], ["Al", -1.64, 0.0, -1.81], ["Al", 1.9, 1.65, -0.74], ["Al", 1.9, -1.65, -0.74], ["Al", 1.86, 0.0, 2.06], ["In", -0.77, 3.15, -1.68], ["In", -0.77, -3.15, -1.68], ["N", 1.33, 3.15, -1.65], ["N", 1.33, -3.15, -1.65]], "+2, not settled": [["N", 1.35, 0.0, -1.51], ["N", -1.45, -1.49, -0.57], ["N", -1.45, 1.49, -0.57], ["N", 1.1, -1.54, 1.1], ["N", 1.1, 1.55, 1.09], ["N", -1.4, 0.0, 1.8], ["Al", -0.87, 1.75, 1.22], ["Al", -0.87, -1.75, 1.22], ["Al", -1.57, 0.0, -1.73], ["Al", 1.9, -1.64, -0.7], ["Al", 1.91, 1.64, -0.7], ["Al", 1.85, 0.0, 2.06], ["In", -0.75, 3.15, -1.64], ["In", -0.75, -3.16, -1.64], ["N", 1.35, 3.15, -1.62], ["N", 1.35, -3.15, -1.62]], "+1": [["N", 1.62, 0.0, -1.09], ["N", -1.72, -1.47, -0.04], ["N", -1.72, 1.47, -0.04], ["Al", -1.94, 0.0, -1.22], ["N", 0.99, -1.55, 1.63], ["N", 0.99, 1.55, 1.63], ["Al", 1.84, -1.66, -0.15], ["Al", 1.84, 1.67, -0.15], ["Al", -1.0, -1.61, 1.72], ["Al", -1.0, 1.61, 1.72], ["N", -1.63, 0.0, 2.45], ["Al", 1.69, 0.0, 2.56], ["Al", 1.65, 0.0, -2.96], ["In", -0.89, -3.08, -1.09], ["In", -0.89, 3.08, -1.09], ["N", -1.68, 0.0, -3.05]], "0": [["N", 1.7, 0.0, -0.92], ["Al", -1.84, 0.0, -1.21], ["N", -1.73, 1.47, 0.12], ["N", -1.73, -1.46, 0.12], ["Al", 1.84, -1.66, 0.0], ["Al", 1.84, 1.67, 0.0], ["N", 1.0, -1.57, 1.78], ["N", 1.0, 1.57, 1.78], ["Al", -0.98, -1.58, 1.83], ["Al", -0.98, 1.58, 1.83], ["N", -1.63, 0.0, 2.59], ["Al", 1.68, 0.0, 2.68], ["Al", 1.6, 0.0, -2.79], ["In", -0.88, -3.04, -0.96], ["In", -0.88, 3.04, -0.96], ["N", 1.23, 3.15, -0.96]]}}}, "notes": {"on all the methods": ["Charges from +6 to 0 were calculated, in a supercell of 64 atoms whose images lie 9.8 Å apart. There, at one mean-value k-point, away from Γ, VASP relaxed 183 defect structures with PBEsol, and then, with r²SCAN, the best at each charge that the defect held. A relaxation stops, often at its first step in the second functional, once it is predicted to gain under 4 meV more in the first or 8 meV in the second (16 after its first step), and that gain is counted. One that runs out of steps may have up to 50 meV left. The size correction (after Kumagai and Oba) uses a static permittivity of 8.3 to 9.5 by axis. Of the structures in PBEsol, 48 began from random places, at charges of +3, +2, +1 and 0. Where PBEsol left other forms near the best there, the lowest few were relaxed in r²SCAN too. Last, three in PBEsol began from the best structure of a nearby charge, which led to a lower state at a charge of +4. That stage, with its finds carried to nearby charges, lowered the first supercell's own state by 0.17 eV at +4 and 0.64 eV at +2. After all that, two more structures were supplied, since other runs of ours suggested a lower state or a further stable charge. At +1 there was one that we had relaxed from HSE06's structure in a first pass. At 0 there was one that we had relaxed from the structure that was supplied at the next charge. Each was relaxed in r²SCAN in the first supercell and, if it was sound there, in the larger one, which decides. That lowered r²SCAN's own state by 0.42 eV at +1 and 0.30 eV at 0.", "But for what was supplied, only its likeliest places and some random ones were calculated, so a lower one may have been missed.", "A guest that takes a host atom's site, and leaves that atom between the others, can count as this defect too, but the search often misses such forms. The values aren't compared with those of the two as separate defects, which may cost less.", "Only the nearest neighbours are listed, so longer bonds may be left out.", "Every value leaves out spin–orbit coupling, which in r²SCAN hardly changes the host's gap.", "The host was relaxed with its symmetry kept. On a coarser k-mesh that both codes took, VASP's gap with the supercell's PAW files differs from our DFT code's in HSE06 by −0.011 eV (−0.2%), and in DD-RSH-CAM by −0.041 eV (−0.8%). The conduction-band bottom is set by our DFT code's gap, so depths below it from VASP's cells would change by as much against VASP's own.", "DD-RSH-CAM's share of exact exchange comes from the electronic permittivity in r²SCAN, and wasn't made self-consistent. Fitted to the screening in the random-phase approximation on r²SCAN's bands, its inverse range is 1.43 Å⁻¹.", "The search can still miss a lower structure. In 91 settled defects of a random sample, twelve further random starting structures at each charge that they held lowered the least energy at some Fermi level by over 0.1 eV in 11, in r²SCAN's first supercell. The median of those falls was 0.4 eV (17% of the gap), and the largest 1.9 eV. Counting unstable charges too, 27 of 424 states fell by over 0.1 eV. This record's values include no such further random structures.", "At a charge of +4, the search's last stage replaced its earlier state, for a gain of under 0.5 eV. That earlier state could still be the lower in a larger supercell or a hybrid.", "To scale any error here, 0.1 eV is 2.2% of this crystal's gap in HSE06. The tests and other runs of ours that the methods' notes cite mostly used earlier builds of the programs."], "on r²SCAN": ["Aligned by the mean electrostatic potential, HSE06's valence-band top lies 0.63 eV below r²SCAN's, and its conduction-band bottom 0.09 eV above r²SCAN's, whose gap is 3.81 eV with the supercell's settings. Unless it is said below, a deep level stays put while those edges move, so its depth changes by that edge's shift.", "With r²SCAN, VASP also relaxed the states that are stable or nearly so in a larger supercell, of 128 atoms whose images lie 12.0 Å apart, and corrected them likewise. That changed their energies by −0.07 eV at +3, 0.00 eV at +2, +0.12 eV at +1 and +0.14 eV at 0. The results include those changes, while the structures and the relaxation that follows a capture are the first cell's. Any other charge takes the change of the nearest one that was repeated. Counting from the valence-band top, the first cell alone gave (+3/+2) at 2.11 eV; (+2/+1) at 2.78 eV; (+1/0) at 4.20 eV. A still larger cell might move (+2/+1) by up to as much again, either way.", "At a charge of +3, with three unpaired electrons and 93% of the atoms' spin on one Cr, it has 6 N at 1.99 to 2.27 Å and 2 Al at 2.33 Å, and one Al atom has moved 0.9 Å away from it. At a charge of +2, with two unpaired electrons and 92% of the atoms' spin on one Cr, it has 6 N at 2.03 to 2.28 Å and 3 Al at 2.30 to 2.33 Å, and one Al atom has moved 0.8 Å away from it. At a charge of +1, with five unpaired electrons and 91% of the atoms' spin on one Cr, it has 3 N at 1.96 to 2.26 Å and 1 Al at 2.29 Å, and one Al atom has moved 1.0 Å away from it. At a charge of 0, with four unpaired electrons and 92% of the atoms' spin on one Cr, it has 3 N at 1.93 to 2.27 Å and 1 Al at 2.20 Å, and one Al atom has moved 0.9 Å away from it.", "By these energies the crystal can't form from N₂ at 1000 K and 1 bar (−1.03 eV for N), so, of the growths that its competing phases allow, the one that needs the least of that gas is taken, whether or not it is the best. These energies put the crystal 45 meV per atom above its competing phases of other formulas, so it is taken as level with them, which narrows the chemical potentials' range or fixes them. From its element at 0 K, whatever else that would form, it costs 1.55 eV less.", "At a charge of +3 the defect can capture an electron from the conduction-band bottom, which frees 2.35 eV. The atoms then move, by 1.0 amu^½ Å in mass-weighted distance, and give 0.62 eV to phonons, so the emission peaks at 1.73 eV. Of that relaxation, 0.23 eV is the correction for the cell's size, mostly for the ions' polarisation beyond it. The motion and its forces are only those within the cell. By the forces that set off that motion, the phonons' mean energy is 81 meV, and so the Huang–Rhys factor is 7.7. That makes the band 0.53 eV wide at half its height in the cold, and 0.55 eV at 300 K. The two states' parabolas cross 1.2 eV up, which is the classical barrier to capture without light. Any error in HSE06's gap passes into these energies. Stiff modes rule the phonons' mean energy, so the Huang–Rhys factor is a lower bound. This isn't the light of a transition within Cr's own d or f shells, which wasn't calculated. In our tests of an earlier version of this method in GaN, emission peaks were 0.15 to 0.9 eV too low, or 4 to 26% of its gap.", "At a charge of +2 at least one starting structure didn't settle, or moved atoms too far out for this cell, and is left out. Where Cr has a partly filled d or f shell, its levels are less sure, since r²SCAN misplaces such a shell. The spin isn't settled, since in the first supercell, with four unpaired electrons the charge of +2 lies only about 0.01 eV higher than with two. No run was made at a negative charge, since the search stops where PBEsol shows no level of the defect's own for more electrons, so such a state isn't ruled out.", "With the Fermi level at the valence-band top, the formation energy is 0.73 eV at a charge of +5. By these runs that charge is never stable, and in a larger cell the defect may not keep it.", "No formation energy is given at a charge of +6, where the spin that lay lowest in PBEsol had some of its charge in a band, so that the one that was kept may be an excited state.", "With the Fermi level less than 0.19 eV above the valence-band top its energy is below zero, so it would form until it had pushed the Fermi level back.", "The size correction reaches 4.9 eV in the first supercell, so the energy at a charge of +4, +3 and +2 is less sure. HSE06 often makes so wide a gap too narrow, by a few tenths of an eV or, in the widest, by over 2 eV, so levels may lie further from one edge or both than is given, and one just inside the true gap may be missed. The edges' error also passes into the formation energies of charged states, and of those with a shallow or localised carrier.", "The chemical potentials rest on energies at 0 K in r²SCAN, by our DFT code, of the elements, the host and any competing phases, each relaxed within its symmetry and searched for lower magnetic states in small cells. Those phases were picked from lists of known and predicted crystals by earlier calculations and learned potentials' estimates, so one may have been missed. Unmeasured cells that seem to be only the host with a little of the guest weren't counted."], "on HSE06": ["Our DFT code then relaxed the perfect cell and twelve of the defect's structures in HSE06, on the same lattice. The perfect cell's atoms moved by up to 0.01 Å, which gained 0.01 eV, and the defect's structures were given the same moves beforehand. The valence-band top and the gap of 4.54 eV are HSE06's by our DFT code for the crystal's own cell, whose atoms were relaxed likewise, but on a k-mesh and with its symmetry kept. That widened the gap by 0.01 eV.", "At each structure's end our DFT code searched for a lower electronic state, with the net spin free. The atoms were held in that search, so it can miss a state that is lower only once they have moved. At a charge of +1 the state that counts is that search's, with five unpaired electrons, and lies 0.62 eV below the state with three unpaired electrons from which the search began, which is part of its gain on relaxing.", "Last, this hybrid relaxed the defect straight from each supplied structure. At 0 that gave the state that counts, whose gain on relaxing is from there. At +1 that gave no clearly lower state that is counted.", "With r²SCAN, VASP also relaxed the states that are stable or nearly so in a larger supercell, of 128 atoms whose images lie 12.0 Å apart, and corrected them likewise. That changed their energies by −0.07 eV at +3, 0.00 eV at +2, +0.12 eV at +1 and +0.14 eV at 0. HSE06 wasn't run in that cell, and its energies at those charges are given the same changes. A still larger cell might move a level by up to as much again, either way. Any other charge takes the change of the nearest one that was repeated.", "As the Fermi level rises through the gap, the defect's charge goes from +3 to +2, then +1, then 0. (+3/+2) lies 1.85 eV above the valence-band top and 2.69 eV below the conduction-band bottom. (+2/+1) lies 2.89 eV above the valence-band top and 1.65 eV below the conduction-band bottom. (+1/0) lies 4.28 eV above the valence-band top and 0.26 eV below the conduction-band bottom. No negative state was found to be stable in the gap.", "Counting from the valence-band top, the study from r²SCAN's energies, in HSE06's gap of 4.53 eV on r²SCAN's structure, has (+3/+2) at 2.18 eV; (+2/+1) at 2.90 eV; (+1/0) at 4.22 eV.", "At a charge of +3, with three unpaired electrons and 86% of the atoms' spin on one Cr, it has 6 N at 1.98 to 2.27 Å and 2 Al at 2.34 Å, and one Al atom has moved 0.9 Å away from it. At a charge of +2, with four unpaired electrons and 82% of the atoms' spin on one Cr, it has 5 N at 2.06 to 2.19 Å and 3 Al at 2.40 to 2.42 Å, and one Al atom has moved 0.9 Å away from it. At a charge of +1, with five unpaired electrons and 78% of the atoms' spin on one Cr, it has 3 N at 1.97 to 2.28 Å and 1 Al at 2.32 Å, and one Al atom has moved 1.0 Å away from it. At a charge of 0, with four unpaired electrons and 82% of the atoms' spin on one Cr, it has 3 N at 1.93 to 2.28 Å and 1 Al at 2.21 Å, and one Al atom has moved 0.9 Å away from it.", "The defect's own relaxation in HSE06 gained 0.08 eV at +6, 0.06 eV at +5, 0.02 eV at +4, 0.01 eV at +3, 0.01 eV at +2, 0.64 eV at +1 and 0.01 eV at 0.", "At a charge of +3 the defect can capture an electron from the conduction-band bottom, which frees 2.69 eV. The atoms then move, by 2.6 amu^½ Å in mass-weighted distance, and give 1.04 eV to phonons, so the emission peaks at 1.65 eV. Of that relaxation, 0.20 eV is the correction for the cell's size, mostly for the ions' polarisation beyond it. The motion and its forces are only those within the cell. By the forces that set off that motion, the phonons' mean energy is 71 meV, and so the Huang–Rhys factor is 15. That makes the band 0.64 eV wide at half its height in the cold, and 0.68 eV at 300 K. The two states' parabolas cross 0.66 eV up, which is the classical barrier to capture without light. Any error in HSE06's gap passes into these energies. Stiff modes rule the phonons' mean energy, so the Huang–Rhys factor is a lower bound. This isn't the light of a transition within Cr's own d or f shells, which wasn't calculated. This hybrid's light, as it's calculated here, wasn't checked against measurement.", "At a charge of +2 at least one starting structure didn't settle, or moved atoms too far out for this cell, and is left out. Where Cr has a partly filled d or f shell, its levels are less sure, since its starting structures and spins come mostly from semilocal functionals, and a hybrid too can misplace such a shell. No run was made at a negative charge, since the search stops where PBEsol shows no level of the defect's own for more electrons, so such a state isn't ruled out.", "HSE06 often makes so wide a gap too narrow, by a few tenths of an eV or, in the widest, by over 2 eV, so levels may lie further from one edge or both than is given, and one just inside the true gap may be missed."], "on DD-RSH-CAM": ["Our DFT code then relaxed the perfect cell and 13 of the defect's structures in DD-RSH-CAM, on the same lattice. The perfect cell's atoms moved by up to 0.01 Å, which gained 0.01 eV, and the defect's structures were given the same moves beforehand. The valence-band top and the gap of 5.22 eV are DD-RSH-CAM's by our DFT code for the crystal's own cell, whose atoms were relaxed likewise, but on a k-mesh and with its symmetry kept. That widened the gap by 0.01 eV. DD-RSH-CAM's share of exact exchange falls from 100% at short range to 22% at long range, which is the inverse of the crystal's electronic permittivity, and is half way between at 0.3 Å.", "At each structure's end our DFT code searched for a lower electronic state, with the net spin free. The atoms were held in that search, so it can miss a state that is lower only once they have moved. At a charge of +1 the state that counts is that search's, with five unpaired electrons, and lies 1.03 eV below the state with three unpaired electrons from which the search began, which is part of its gain on relaxing.", "At a charge of 0 the defect was also relaxed from the structure and spin that it has in HSE06, which gave no clearly lower state that it holds tightly. Last, this hybrid relaxed the defect straight from each supplied structure. At 0 that gave the state that counts, whose gain on relaxing is from there. At +1 that gave no clearly lower state that is counted.", "With r²SCAN, VASP also relaxed the states that are stable or nearly so in a larger supercell, of 128 atoms whose images lie 12.0 Å apart, and corrected them likewise. That changed their energies by −0.07 eV at +3, 0.00 eV at +2, +0.12 eV at +1 and +0.14 eV at 0. DD-RSH-CAM wasn't run in that cell, and its energies at those charges are given the same changes. A still larger cell might move a level by up to as much again, either way. Any other charge takes the change of the nearest one that was repeated.", "As the Fermi level rises through the gap, the defect's charge goes from +3 to +2, then +1, then 0. (+3/+2) lies 2.12 eV above the valence-band top and 3.10 eV below the conduction-band bottom. (+2/+1) lies 3.56 eV above the valence-band top and 1.66 eV below the conduction-band bottom. (+1/0) lies 5.02 eV above the valence-band top and 0.19 eV below the conduction-band bottom. No negative state was found to be stable in the gap.", "Counting from the valence-band top, the study from r²SCAN's energies, in HSE06's gap of 4.5 eV, has (+3/+2) at 2.18 eV; (+2/+1) at 2.90 eV; (+1/0) at 4.22 eV. That puts (+3/+2) 2.35 eV, (+2/+1) 1.63 eV and (+1/0) 0.31 eV below HSE06's conduction-band bottom.", "At a charge of +3, with three unpaired electrons and 89% of the atoms' spin on one Cr, it has 6 N at 1.99 to 2.27 Å and 2 Al at 2.34 Å, and one Al atom has moved 0.9 Å away from it. At a charge of +2, with four unpaired electrons and 85% of the atoms' spin on one Cr, it has 5 N at 2.09 to 2.19 Å and 3 Al at 2.39 to 2.44 Å, and one Al atom has moved 1.0 Å away from it. At a charge of +1, with five unpaired electrons and 81% of the atoms' spin on one Cr, it has 5 N at 1.99 to 2.42 Å and 1 Al at 2.31 Å, and one Al atom has moved 1.0 Å away from it. At a charge of 0, with four unpaired electrons and 85% of the atoms' spin on one Cr, it has 3 N at 1.96 to 2.29 Å and 1 Al at 2.23 Å, and one Al atom has moved 0.9 Å away from it.", "The defect's own relaxation in DD-RSH-CAM gained 0.34 eV at +6, 0.06 eV at +5, 0.02 eV at +4, 0.03 eV at +3, 0.03 eV at +2, 1.06 eV at +1 and 0.04 eV at 0.", "At a charge of +3 the defect can capture an electron from the conduction-band bottom, which frees 3.10 eV. The atoms then move, by 2.5 amu^½ Å in mass-weighted distance, and give 1.11 eV to phonons, so the emission peaks at 1.99 eV. Of that relaxation, 0.20 eV is the correction for the cell's size, mostly for the ions' polarisation beyond it. The motion and its forces are only those within the cell. By the forces that set off that motion, the phonons' mean energy is 75 meV, and so the Huang–Rhys factor is 15. That makes the band 0.68 eV wide at half its height in the cold, and 0.72 eV at 300 K. The two states' parabolas cross 0.90 eV up, which is the classical barrier to capture without light. Any error in DD-RSH-CAM's gap passes into these energies. Stiff modes rule the phonons' mean energy, so the Huang–Rhys factor is a lower bound. This isn't the light of a transition within Cr's own d or f shells, which wasn't calculated. This hybrid's light, as it's calculated here, wasn't checked against measurement.", "At a charge of +2 at least one starting structure didn't settle, or moved atoms too far out for this cell, and is left out. Where Cr has a partly filled d or f shell, its levels are less sure, since its starting structures and spins come mostly from semilocal functionals, and a hybrid too can misplace such a shell. No run was made at a negative charge, since the search stops where PBEsol shows no level of the defect's own for more electrons, so such a state isn't ruled out."]}, "run_times": ["HSE06 single point, with a search for lower states, in our DFT code, 2 runs (64 to 65 atoms): 89 to 984 s each on 8 vCPUs (AMD EPYC, Intel Xeon).", "HSE06 relaxation, with a search for lower states, in our DFT code, 13 runs (64 to 65 atoms): 68 to 1,432 s each on 8 vCPUs (AMD EPYC, Intel Xeon).", "HSE06 band edges of the host in our DFT code (16 atoms): 20 s on 16 vCPUs (AMD EPYC).", "HSE06 relaxation of the host's own cell in our DFT code (16 atoms): 82 s on 8 vCPUs (Intel Xeon).", "HSE06 band edges of the host in our DFT code (16 atoms): 69 s on 8 vCPUs (Intel Xeon).", "DD-RSH-CAM single point, with a search for lower states, in our DFT code, 2 runs (64 to 65 atoms): 201 to 614 s each on 8 vCPUs (AMD EPYC, Intel Xeon).", "DD-RSH-CAM relaxation, with a search for lower states, in our DFT code, 14 runs (64 to 65 atoms): 85 to 2,497 s each on 8 vCPUs (AMD EPYC, Intel Xeon).", "DD-RSH-CAM band edges of the host in our DFT code (16 atoms): 29 s on 16 vCPUs (AMD EPYC).", "DD-RSH-CAM relaxation of the host's own cell in our DFT code (16 atoms): 123 s on 8 vCPUs (Intel Xeon).", "DD-RSH-CAM band edges of the host in our DFT code (16 atoms): 55 s on 8 vCPUs (Intel Xeon).", "HSE06 relaxation, with a search for lower states, in our DFT code (65 atoms): 22 s on one H100.", "DD-RSH-CAM relaxation, with a search for lower states, in our DFT code (65 atoms): 43 s on one H100.", "HSE06 single point of a reference in our DFT code (2 atoms): 151 s on 8 vCPUs (Intel Xeon).", "r²SCAN single point, with a search for lower states, in our DFT code, 5 runs (64 to 65 atoms): 17 to 482 s each on 8 vCPUs (AMD EPYC, Intel Xeon).", "r²SCAN single point of a reference in our DFT code (2 atoms): 21 s on 8 vCPUs (Intel Xeon)."]}